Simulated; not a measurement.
{"formula": "KAc2Cl7", "space_group": "R-3m", "property": "Bader charges", "method": {"name": "r²SCAN+rVV10, with Bader's analysis of the density", "program": "our DFT code", "known_error": "In our tests on over 100 crystals, our DFT code's and VASP's mean charges of an element differed by 0.01 e in the median, and by about 0.3 e at most, in perchlorates, where our DFT code's match a calculation with all the electrons."}, "notes": ["A Bader charge is not an oxidation state: in a salt it's usually smaller, and in an alloy it also counts how the atoms share the space.", "Our own script averages the atoms' charges, and gives any maximum of the density on a bond between two like atoms of a non-metal or metalloid to those atoms.", "The values leave out spin–orbit coupling.", "The remaining notes are on the crystal's structure and ground state.", "The gap of a halide in r²SCAN+rVV10 is typically 25 to 35% too narrow, by our tests."], "values": {"mean_charges_e": {"K": 0.87, "Ac": 2.29, "Cl": -0.78}, "mean_basin_volumes_Å3": {"K": 21.2, "Ac": 23.8, "Cl": 32.8}}, "structure": {"cell": {"a": 5.097, "c": 41.97}, "sites": [["K", "3a", 0, 0, 0], ["Ac", "6c", 0, 0, 0.431], ["Cl", "3b", 0, 0, 0.5], ["Cl", "6c", 0, 0, 0.0789], ["Cl", "6c", 0, 0, 0.2173], ["Cl", "6c", 0, 0, 0.3633]], "relaxed_in": "r²SCAN+rVV10", "starting_structure": "a calculated one from the Alexandria database"}, "ground_state": {"method": "r²SCAN+rVV10", "program": "our DFT code", "energy_above_hull_meV_per_atom": 93, "magnetic_order": "none"}, "notes_on_the_results": {"notes": ["The basins leave out 5% of the cell, where the density is under 0.001 electrons per bohr³.", "The remaining notes are on the crystal's structure and ground state.", "Another structure of this formula, one built by analogy with a form of KSm₂Cl₇, in space group P2_1/c, lies 32 meV per atom below the crystal."]}, "run_times": {"this_property": ["Our DFT code, r²SCAN+rVV10 single point with Bader charges (10 atoms, 128 k-points): 39 s on 4 vCPUs (Intel Xeon)."]}}